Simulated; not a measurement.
{"formula": "CaIrBi2", "space_group": "P4/nmm", "property": "electric field gradients and quadrupole couplings", "method": {"name": "r²SCAN+rVV10", "program": "dft", "known_error": "These runs use's own PAW data, which differ from the ground state's."}, "notes": ["Spin–orbit coupling is left out, which can move the gradients at and beside Ir and Bi. In our tests it moved some heavy elements' by next to nothing, and Bi's in Bi₂Se₃ by over half."], "caution": "Some of these results are doubtful; see the notes after them.", "values": {"sites": {"Ca": {"Vzz_1e21_V_per_m2": -1.39, "asymmetry": 0.0, "isotope": "43Ca", "quadrupole_coupling_size_MHz": 1.37, "highest_NQR_line_MHz": 0.294}, "Ir": {"Vzz_1e21_V_per_m2": -6.34, "asymmetry": 0.0, "isotope": "191Ir", "quadrupole_coupling_size_MHz": 125, "highest_NQR_line_MHz": 62.6}, "Bi1": {"Vzz_1e21_V_per_m2": -70.8, "asymmetry": 0.0, "Vzz_axis": "along c", "isotope": "209Bi", "quadrupole_coupling_size_MHz": 723, "highest_NQR_line_MHz": 120}, "Bi2": {"Vzz_1e21_V_per_m2": 4.61, "asymmetry": 0.0, "Vzz_axis": "along c", "isotope": "209Bi", "quadrupole_coupling_size_MHz": 47.0, "highest_NQR_line_MHz": 7.84}}}, "structure": {"origin_choice": 2, "cell": {"a": 4.496, "c": 9.801}, "sites": [["Ca", "2c", 0.25, 0.25, 0.2359], ["Ir", "2a", 0.75, 0.25, 0], ["Bi", "2b", 0.75, 0.25, 0.5], ["Bi", "2c", 0.25, 0.25, 0.8373]], "relaxed_in": "r²SCAN+rVV10", "starting_structure": "a calculated one from the Alexandria database"}, "ground_state": {"method": "r²SCAN+rVV10", "program": "dft", "energy_above_hull_meV_per_atom": 92, "magnetic_order": "none"}, "notes_on_the_results": {"notes": ["The gradients are for atoms at rest. Vzz is the tensor's principal value of largest size. A coupling is the size of eQVzz/h, for the isotope's tabulated quadrupole moment Q (Stone, IAEA, INDC(NDS)-0833, 2021, and for Bi arXiv:2503.19488). A site's number counts its element's sites in the structure's order.", "By Löwdin's projections in the DFT code, Bi1's p orbital along the axis of Vzz holds 1.40 electrons, and the two across it 1.01 each on average; Bi2's p orbital along the axis of Vzz holds 1.08 electrons, and the two across it 1.13 each on average. These counts move charge from anions to cations, so they compare only between sites with like neighbours, and to about 0.03 electron. In our tests such counts followed large changes of a gradient, but not always those of about 10%.", "The gradient at Ir is less sure than the known error says.", "At Ca and Ir, a coarser mesh of k-points may change the gradient by up to a quarter, or by 0.04 × 10²¹ V/m² where it is small."]}, "run_times": {"this_property": ["r²SCAN+rVV10 single point with electric field gradients (8 atoms, 1,944 k-points): 69 s on 4 vCPUs (Intel Xeon).", "r²SCAN+rVV10 single point with electric field gradients on a coarser k-mesh as a check (8 atoms, 968 k-points): 44 s on 4 vCPUs (Intel Xeon).", "r²SCAN+rVV10 single point (8 atoms, 432 k-points): 47 s on 4 vCPUs (Intel Xeon).", "Together these used 11 vCPU-minutes."]}}